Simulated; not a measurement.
{"material": "amorphous Sb₂₅Te₇₅", "family": "infrared chalcogenide glasses", "design": {"base": "Te", "second": "Sb", "second_percent": 25, "third": null, "third_percent": 0, "fourth": null, "fourth_percent": 0}, "nominal_atomic_percent": {"Sb": 25.0, "Te": 75.0}, "method": "One cell of this glass, which learned potentials quenched from the melt and DFT then relaxed. One cell's values scatter about the glass's. The melts were cooled under a load, which was chosen to bring six trial glasses near their measured densities. So fast a quench leaves more disorder than a real glass has, and the composition may really crystallise or unmix. VASP then calculated the cells in r²SCAN+rVV10 at one k-point, without spin. A cell counts as relaxed if no force is over 0.15 eV/Å. A learned potential proposes how the ions follow a strain or a field, and directions in which it slides are pinned. That can leave one cell's modulus a fifth too high. The moduli are Voigt's averages, an upper bound. Neighbours are counted within 0.4 Å of the sum of their covalent radii but not across four-membered rings, and their means are over the atoms. The mean bond length averages each kind of bond's median. The formation energy is from the elements' crystals and molecules, whose runs had their own cutoff and k-meshes, with no correction. The electrons' responses are plain r²SCAN's. The spectrum is of independent electrons on a finer mesh, with the empty bands raised by HSE06's shift. Tauc's line is fitted where α is 100,000 to 400,000 per cm. The index is at 1550 nm, from that spectrum alone. The index leaves out the defects' absorption, below the Tauc gap or under 0.25 eV in r²SCAN. A nearly gapless cell's index can be a fifth from the others'.", "check_against_measurements": {"summary": "Against measurements on chalcogenide films and glasses, this method's mean error, and its root-mean-square error in a change, were: density 3% low and 4% (32 cases, and 1 with no value); Young's modulus 14% low and 20% (32 cases); index 7% high and 11% (18 cases); dielectric constant κ 4% high and 24% (8 cases, and 2 with no value); Tauc gap 22% low and 29% (27 cases). Over amorphous materials of all sorts, they were 1% high and 2% for 50 bond lengths, and 1% high and 13% for 53 coordination numbers. Between like materials the Tauc gap did no better than predicting no change. There were too few cases to judge dielectric constant κ. No formation energy or thermal conductivity was compared.", "properties": {"density": {"bar": "met", "least_change_taken_as_resolved": "10%"}, "Young's modulus": {"bar": "missed, with an error in a change of 20%, against a bar of 13% and 44% for predicting no change", "least_change_taken_as_resolved": "22%"}, "refractive index": {"bar": "missed, with an error in a change of 11%, against a bar of 3.5% and 22% for predicting no change", "least_change_taken_as_resolved": "13%"}, "mean bond length": {"bar": "missed, with an error in a change of 2.7% among films, against a bar of 2% and 22% for predicting no change", "least_change_taken_as_resolved": "4%"}, "mean coordination number": {"bar": "missed, with an error in a change of 13% (15% among films), against a bar of 10% and 69% for predicting no change", "least_change_taken_as_resolved": "17%"}}, "failed": {"Tauc gap, between like materials": "an error in a change of 29%, against a bar of 9% and 24% for predicting no change"}}, "atoms_in_the_cell": {"Sb": 26, "Te": 77}, "density_g_per_cm3": 5.883, "youngs_modulus_gpa": 19.691, "mean_coordination": 2.66, "mean_bond_length_angstrom": 2.917, "formation_energy_ev_per_atom": 0.038, "bulk_modulus_gpa": 17.804, "shear_modulus_gpa": 7.483, "failures": [], "structure_from_the_learned_potential": {"cubic_cell_side_angstrom": 15.189, "positions_angstrom": {"Sb": [[0.127, 14.254, 11.866], [0.816, 13.341, 0.738], [3.189, 10.587, 2.002], [7.265, 9.587, 0.969], [8.484, 4.275, 14.095], [2.692, 7.78, 9.655], [10.312, 14.789, 6.202], [12.309, 2.304, 8.198], [0.58, 6.907, 1.034], [11.823, 7.304, 0.361], [6.899, 14.474, 8.147], [6.337, 9.66, 8.822], [6.118, 6.198, 3.42], [1.733, 6.701, 5.627], [2.486, 1.813, 4.357], [14.243, 8.909, 8.162], [8.183, 0.568, 12.845], [10.482, 8.564, 8.609], [12.889, 0.857, 3.263], [12.359, 3.141, 15.143], [1.203, 3.26, 8.071], [5.573, 13.353, 15.158], [9.024, 1.817, 2.252], [4.067, 1.238, 11.005], [9.365, 11.099, 4.731], [3.625, 12.516, 10.177]], "Te": [[12.496, 8.481, 10.722], [9.854, 4.475, 1.477], [1.149, 13.286, 4.957], [11.621, 13.392, 4.166], [1.792, 14.917, 9.573], [7.036, 1.447, 0.111], [3.163, 7.034, 13.786], [13.446, 13.493, 14.57], [14.712, 12.11, 3.022], [8.314, 8.763, 6.056], [2.586, 10.616, 6.266], [4.699, 9.686, 11.093], [9.371, 13.274, 13.889], [0.206, 9.188, 5.413], [4.085, 8.106, 6.64], [14.566, 11.458, 11.425], [0.833, 11.138, 8.939], [12.324, 14.763, 10.848], [4.592, 2.172, 2.378], [6.729, 12.493, 4.165], [1.842, 10.455, 12.946], [7.658, 3.106, 9.436], [13.961, 2.675, 10.497], [14.773, 1.83, 14.14], [3.863, 13.701, 2.149], [0.641, 10.143, 0.235], [3.442, 0.968, 13.754], [2.594, 13.268, 13.226], [4.727, 10.531, 14.794], [6.709, 3.424, 4.087], [8.707, 4.632, 6.031], [8.055, 12.91, 1.368], [9.184, 6.939, 4.041], [1.043, 7.251, 12.022], [9.879, 9.253, 2.256], [2.746, 7.754, 2.771], [14.994, 0.559, 5.685], [13.413, 14.802, 8.044], [6.353, 3.129, 11.866], [6.346, 5.661, 7.136], [0.598, 6.087, 8.317], [12.291, 9.616, 13.964], [3.813, 4.904, 2.06], [9.757, 6.461, 12.764], [7.249, 6.905, 9.558], [13.178, 3.868, 2.668], [9.094, 12.209, 7.442], [2.291, 3.874, 11.317], [12.091, 9.82, 5.077], [3.86, 15.055, 5.863], [7.316, 7.796, 12.547], [12.074, 11.49, 0.818], [11.169, 0.529, 0.903], [4.334, 5.491, 10.18], [12.062, 7.141, 6.623], [11.701, 12.055, 10.899], [5.784, 9.756, 3.411], [9.162, 0.784, 9.387], [3.222, 3.917, 6.087], [13.575, 7.85, 2.55], [7.656, 15.137, 5.212], [4.895, 12.216, 7.577], [8.584, 10.958, 10.208], [5.159, 1.569, 7.752], [0.739, 4.406, 2.574], [12.902, 5.417, 10.807], [14.14, 3.455, 6.322], [10.97, 2.218, 4.995], [12.083, 10.888, 7.694], [8.154, 10.58, 13.033], [3.196, 4.152, 13.986], [13.682, 5.677, 14.119], [10.299, 2.538, 12.724], [11.106, 5.224, 8.698], [5.911, 14.017, 11.055], [0.64, 0.974, 1.364], [6.549, 6.797, 0.658]]}}, "structure_relaxed_by_dft": {"cubic_cell_side_angstrom": 15.421, "positions_angstrom": {"Sb": [[0.226, 14.426, 12.0], [0.679, 13.315, 0.642], [3.632, 11.333, 1.938], [7.417, 9.697, 0.885], [8.631, 4.393, 14.216], [2.669, 7.832, 9.978], [10.533, 14.988, 6.146], [12.708, 2.284, 8.137], [0.309, 6.919, 1.118], [11.796, 7.398, 0.416], [6.934, 14.757, 8.064], [6.489, 9.726, 9.115], [6.296, 6.515, 3.58], [1.52, 6.94, 5.749], [2.721, 1.994, 4.324], [14.346, 9.022, 8.407], [8.403, 0.576, 13.015], [10.608, 8.68, 8.824], [13.254, 0.876, 3.202], [12.561, 3.176, 15.389], [1.348, 3.477, 8.092], [6.067, 13.8, 15.274], [9.19, 1.921, 2.232], [4.065, 1.177, 11.085], [9.63, 11.225, 4.774], [3.666, 12.591, 10.238]], "Te": [[12.565, 8.577, 10.945], [9.975, 4.547, 1.42], [1.314, 13.44, 4.814], [11.496, 13.574, 3.95], [1.727, 15.12, 9.708], [7.211, 1.477, 0.058], [2.853, 6.676, 14.693], [13.587, 13.496, 14.749], [14.989, 12.138, 3.028], [8.395, 8.947, 6.179], [2.647, 10.781, 6.482], [4.761, 9.937, 11.311], [9.679, 13.594, 14.049], [0.073, 9.378, 5.619], [3.867, 8.236, 7.021], [14.529, 11.675, 11.534], [0.655, 11.264, 9.165], [12.574, 15.148, 10.795], [4.722, 2.613, 2.287], [7.096, 12.843, 4.115], [1.565, 10.261, 13.028], [7.776, 3.017, 9.552], [14.371, 2.764, 10.424], [14.894, 1.742, 14.315], [4.261, 14.122, 2.019], [0.876, 10.191, 0.276], [3.496, 0.672, 13.817], [2.53, 13.114, 13.233], [4.944, 11.064, 14.871], [6.712, 3.695, 3.973], [8.755, 4.867, 6.326], [8.419, 13.162, 1.352], [9.256, 7.017, 4.311], [1.129, 7.272, 12.599], [9.979, 9.264, 2.317], [2.387, 8.14, 3.126], [0.004, 0.432, 5.616], [13.803, 15.044, 8.054], [6.391, 3.087, 11.96], [6.431, 5.577, 7.648], [0.597, 6.187, 8.657], [12.362, 9.675, 14.214], [3.605, 5.725, 2.322], [9.927, 6.619, 12.969], [7.229, 6.989, 10.006], [13.458, 3.791, 2.667], [9.172, 12.256, 7.439], [2.218, 3.917, 11.806], [12.254, 9.827, 5.133], [4.014, 0.045, 5.934], [7.537, 8.122, 12.937], [12.301, 11.544, 0.855], [11.367, 0.626, 0.898], [4.31, 5.588, 10.676], [12.131, 7.072, 6.955], [11.789, 12.507, 10.88], [5.986, 10.117, 3.296], [9.178, 0.592, 9.441], [3.328, 4.139, 6.029], [13.452, 7.757, 2.7], [7.839, 0.019, 5.231], [4.973, 12.184, 7.613], [8.742, 11.21, 10.347], [5.427, 1.75, 7.792], [0.864, 4.459, 2.549], [13.079, 5.315, 11.02], [14.537, 3.503, 6.327], [11.256, 2.141, 4.982], [12.188, 10.938, 7.751], [8.412, 10.871, 13.179], [3.413, 3.65, 14.273], [13.881, 5.847, 14.438], [10.435, 2.617, 12.895], [11.221, 5.202, 8.978], [5.855, 14.256, 11.031], [0.581, 0.797, 1.225], [6.739, 6.886, 0.824]]}}, "run_times": ["melt and quench on a learned NEP in LAMMPS, and an anneal on PET-MAD-S 1.6, 6 runs (97 to 103 atoms): 629 to 1,347 s each on 4 vCPUs (AMD EPYC, Intel Xeon).", "r²SCAN+rVV10 relaxation in VASP, 6 runs (97 to 103 atoms): 1,426 to 3,064 s each on 16 vCPUs (AMD EPYC, Intel Xeon).", "a step, with no result, 4 runs: 77 to 140 s each on 16 vCPUs (AMD EPYC, Intel Xeon).", "r²SCAN+rVV10 elastic constants in VASP, 6 runs (97 to 103 atoms): 945 to 2,142 s each on 16 vCPUs (AMD EPYC, Intel Xeon).", "HSE06 levels in VASP, 4 runs (97 to 103 atoms): 137 to 245 s each on 16 vCPUs (AMD EPYC, Intel Xeon).", "r²SCAN optical spectrum in VASP, 4 runs (97 to 103 atoms): 428 to 516 s each on 16 vCPUs (Intel Xeon)."]}